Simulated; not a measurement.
{"formula": "Ca4CdO5", "space_group": "I4/m", "property": "Bader charges", "method": {"name": "r²SCAN, with Bader's analysis of the density", "program": "our DFT code", "known_error": "In our tests on over 100 crystals, our DFT code's and VASP's mean charges of an element differed by 0.01 e in the median, and by about 0.3 e at most, in perchlorates, where our DFT code's match a calculation with all the electrons."}, "notes": ["A Bader charge is not an oxidation state: in a salt it's usually smaller, and in an alloy it also counts how the atoms share the space.", "Our own script averages the atoms' charges, and gives any maximum of the density on a bond between two like atoms of a non-metal or metalloid to those atoms.", "The remaining notes are on the crystal's structure and ground state.", "The gap in r²SCAN is typically 20 to 30% too narrow, by our tests."], "values": {"mean_charges_e": {"Ca": 1.53, "Cd": 1.16, "O": -1.46}, "mean_basin_volumes_Å3": {"Ca": 11.4, "Cd": 15.2, "O": 15.0}}, "structure": {"cell": {"a": 7.542, "c": 4.779}, "sites": [["Ca", "8h", 0.2014, 0.3985, 0], ["Cd", "2a", 0, 0, 0], ["O", "2b", 0, 0, 0.5], ["O", "8h", 0.1008, 0.6977, 0]], "relaxed_in": "r²SCAN", "starting_structure": "a calculated one from the Open Quantum Materials Database"}, "ground_state": {"method": "r²SCAN", "program": "our DFT code", "energy_above_hull_meV_per_atom": 0, "magnetic_order": "none"}, "run_times": {"this_property": ["Our DFT code, r²SCAN single point with Bader charges (10 atoms, 320 k-points): 13 s on 4 vCPUs (Intel Xeon)."]}}